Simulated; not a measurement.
{"formula": "C6H4Cl2N2Ni", "space_group": "Pnma", "property": "phonon spectrum", "method": {"name": "harmonic phonons by finite displacements in r²SCAN+rVV10", "program": "Our DFT code for the forces and phonopy 4.13 for the interpolation, with our own scripts for the force constants and sums", "known_error": "In our tests of r²SCAN, 11 of 136 crystals with a measured structure had an imaginary mode, and in 7 crystals whose lowest mode was at 20i to 73i cm⁻¹, VASP's lay within 9 cm⁻¹ of it."}, "notes": ["The LO–TO splitting is from Born charges and ε∞ found by perturbation theory in our DFT code with PBEsol+U, on the crystal as relaxed in PBEsol+U, with a U of 6.2 eV on Ni, so the longitudinal modes and the highest frequency are less sure than the rest.", "The zone's boundary is listed only where a wave doubles the cell.", "A negative frequency is an imaginary one.", "Wavevectors q are in the reciprocal axes of the conventional cell.", "The remaining notes are on the crystal's structure and ground state.", "Another structure of this formula may hold other molecules, as an isomer does, and then isn't a form of the same compound.", "Without a U, the gap in r²SCAN+rVV10 of a compound with moments on an open d shell can be several times too narrow.", "r²SCAN+rVV10 can choose the wrong magnetic order, or give one to a crystal that really has none."], "caution": "Some of these results are doubtful; see the notes after them.", "structure": {"cell": {"a": 15.461, "b": 3.511, "c": 14.072}, "sites": [["Ni", "4c", 0.0092, 0.25, 0.1108], ["C", "4c", 0.0753, 0.25, 0.3078], ["C", "4c", 0.1103, 0.25, 0.4772], ["C", "4c", 0.1371, 0.25, 0.3804], ["C", "4c", 0.183, 0.25, 0.1941], ["C", "4c", 0.225, 0.25, 0.3569], ["C", "4c", 0.2477, 0.25, 0.2618], ["N", "4c", 0.0899, 0.25, 0.5563], ["N", "4c", 0.0986, 0.25, 0.2165], ["H", "4c", 0.0067, 0.25, 0.3237], ["H", "4c", 0.1982, 0.25, 0.119], ["H", "4c", 0.2743, 0.25, 0.4117], ["H", "4c", 0.3147, 0.25, 0.24], ["Cl", "4c", 0.07, 0.25, 0.8188], ["Cl", "4c", 0.4127, 0.25, 0.5261]], "relaxed_in": "r²SCAN+rVV10", "starting_structure": "a measured one from the Crystallography Open Database"}, "values": {"has_imaginary_modes": null, "highest_frequency_cm-1": 3219, "optical_frequencies_at_gamma_cm-1": [-20, -19, 11, 22, 27, 30, 30, 31, 37, 46, 49, 55, 61, 62, 70, 76, 81, 81, 94, 96, 100, 104, 109, 128, 129, 134, 135, 140, 146, 157, 157, 159, 160, 162, 163, 170, 170, 175, 176, 186, 186, 188, 188, 217, 218, 218, 221, 225, 228, 231, 235, 235, 238, 239, 240, 242, 251, 252, 254, 254, 259, 280, 282, 283, 290, 369, 370, 370, 370, 426, 426, 427, 427, 479, 480, 480, 480, 572, 572, 574, 574, 578, 578, 579, 579, 666, 667, 668, 668, 706, 706, 707, 707, 811, 811, 812, 813, 821, 821, 821, 821, 938, 938, 938, 939, 976, 976, 978, 978, 1015, 1015, 1016, 1016, 1050, 1050, 1050, 1052, 1081, 1081, 1083, 1083, 1141, 1142, 1143, 1144, 1220, 1222, 1222, 1225, 1232, 1232, 1233, 1237, 1315, 1315, 1315, 1315, 1360, 1360, 1360, 1361, 1441, 1441, 1442, 1444, 1503, 1503, 1504, 1505, 1597, 1598, 1598, 1598, 1629, 1629, 1630, 1630, 2294, 2294, 2296, 2296, 3174, 3174, 3175, 3175, 3192, 3193, 3193, 3193, 3195, 3195, 3195, 3196, 3218, 3218, 3218, 3219], "frequencies_at_zone_boundary_cm-1": {"q = (1/2, 0, 0)": [-20, -20, 5, 5, 18, 18, 25, 25, 31, 31, 41, 41, 51, 51, 51, 51, 61, 61, 81, 81, 86, 86, 97, 97, 109, 109, 128, 128, 135, 135, 143, 143, 156, 156, 162, 162, 162, 162, 171, 171, 175, 175, 187, 187, 188, 188, 218, 218, 220, 220, 226, 226, 235, 235, 236, 236, 238, 238, 245, 245, 254, 254, 257, 257, 282, 282, 289, 289, 369, 369, 370, 370, 426, 426, 427, 427, 479, 479, 480, 480, 572, 572, 574, 574, 578, 578, 579, 579, 667, 667, 667, 667, 706, 706, 707, 707, 811, 811, 812, 812, 821, 821, 821, 821, 938, 938, 938, 938, 976, 976, 978, 978, 1015, 1015, 1016, 1016, 1050, 1050, 1051, 1051, 1082, 1082, 1083, 1083, 1142, 1142, 1144, 1144, 1221, 1221, 1224, 1224, 1232, 1232, 1235, 1235, 1315, 1315, 1315, 1315, 1360, 1360, 1360, 1360, 1441, 1441, 1444, 1444, 1504, 1504, 1504, 1504, 1598, 1598, 1598, 1598, 1629, 1629, 1630, 1630, 2294, 2294, 2296, 2296, 3174, 3174, 3175, 3175, 3193, 3193, 3193, 3193, 3195, 3195, 3196, 3196, 3218, 3218, 3219, 3219], "q = (0, 0, 1/2)": [-17, -17, -4, -4, 12, 12, 30, 30, 38, 38, 45, 45, 50, 50, 53, 53, 62, 62, 76, 76, 81, 81, 92, 92, 115, 115, 128, 128, 137, 137, 141, 141, 154, 154, 162, 162, 162, 162, 171, 171, 175, 175, 186, 186, 187, 187, 218, 218, 221, 221, 225, 225, 235, 235, 235, 235, 238, 238, 251, 251, 253, 253, 260, 260, 280, 280, 287, 287, 369, 369, 370, 370, 426, 426, 427, 427, 480, 480, 480, 480, 572, 572, 574, 574, 578, 578, 579, 579, 666, 666, 668, 668, 706, 706, 707, 707, 811, 811, 812, 812, 821, 821, 821, 821, 938, 938, 938, 938, 977, 977, 977, 977, 1016, 1016, 1016, 1016, 1050, 1050, 1051, 1051, 1081, 1081, 1084, 1084, 1141, 1141, 1144, 1144, 1221, 1221, 1224, 1224, 1233, 1233, 1236, 1236, 1315, 1315, 1315, 1315, 1360, 1360, 1360, 1360, 1442, 1442, 1443, 1443, 1503, 1503, 1505, 1505, 1598, 1598, 1598, 1598, 1629, 1629, 1630, 1630, 2294, 2294, 2296, 2296, 3174, 3174, 3175, 3175, 3193, 3193, 3193, 3193, 3195, 3195, 3196, 3196, 3218, 3218, 3219, 3219], "q = (1/2, 0, 1/2)": [-17, -17, -6, -6, 21, 21, 30, 30, 32, 32, 46, 46, 51, 51, 61, 61, 61, 61, 75, 75, 81, 81, 88, 88, 115, 115, 128, 128, 137, 137, 140, 140, 155, 155, 161, 161, 162, 162, 170, 170, 176, 176, 186, 186, 187, 187, 218, 218, 223, 223, 223, 223, 235, 235, 235, 235, 238, 238, 249, 249, 253, 253, 259, 259, 283, 283, 287, 287, 369, 369, 370, 370, 426, 426, 427, 427, 480, 480, 480, 480, 572, 572, 574, 574, 578, 578, 579, 579, 667, 667, 667, 667, 706, 706, 706, 706, 811, 811, 812, 812, 821, 821, 821, 821, 938, 938, 938, 938, 977, 977, 977, 977, 1016, 1016, 1016, 1016, 1050, 1050, 1051, 1051, 1082, 1082, 1083, 1083, 1142, 1142, 1143, 1143, 1223, 1223, 1223, 1223, 1234, 1234, 1234, 1234, 1315, 1315, 1315, 1315, 1360, 1360, 1360, 1360, 1442, 1442, 1443, 1443, 1504, 1504, 1505, 1505, 1598, 1598, 1598, 1598, 1629, 1629, 1630, 1630, 2294, 2294, 2296, 2296, 3174, 3174, 3175, 3175, 3193, 3193, 3193, 3193, 3195, 3195, 3195, 3195, 3218, 3218, 3219, 3219], "q = (0, 1/2, 1/2)": [11, 11, 17, 17, 78, 78, 79, 79, 103, 103, 108, 108, 109, 109, 111, 111, 111, 111, 114, 114, 134, 134, 138, 138, 143, 143, 145, 145, 162, 162, 162, 162, 172, 172, 175, 175, 182, 182, 184, 184, 192, 192, 195, 195, 218, 218, 218, 218, 227, 227, 231, 231, 240, 240, 241, 241, 242, 242, 244, 244, 264, 264, 265, 265, 268, 268, 268, 268, 382, 382, 383, 383, 437, 437, 439, 439, 477, 477, 477, 477, 572, 572, 572, 572, 591, 591, 591, 591, 665, 665, 665, 665, 713, 713, 715, 715, 808, 808, 809, 809, 832, 832, 833, 833, 944, 944, 946, 946, 984, 984, 985, 985, 1021, 1021, 1021, 1021, 1046, 1046, 1047, 1047, 1079, 1079, 1079, 1079, 1138, 1138, 1139, 1139, 1218, 1218, 1218, 1218, 1230, 1230, 1230, 1230, 1302, 1302, 1302, 1302, 1358, 1358, 1358, 1358, 1440, 1440, 1440, 1440, 1501, 1501, 1501, 1501, 1595, 1595, 1595, 1595, 1626, 1626, 1626, 1626, 2291, 2291, 2291, 2291, 3173, 3173, 3173, 3173, 3192, 3192, 3192, 3192, 3194, 3194, 3195, 3195, 3218, 3218, 3218, 3218], "q = (0, 1/2, 0)": [13, 13, 18, 18, 80, 80, 80, 80, 102, 102, 104, 104, 110, 110, 110, 110, 114, 114, 115, 115, 133, 133, 136, 136, 145, 145, 146, 146, 162, 162, 163, 163, 172, 172, 174, 174, 183, 183, 183, 183, 192, 192, 194, 194, 218, 218, 218, 218, 227, 227, 231, 231, 240, 240, 241, 241, 243, 243, 244, 244, 263, 263, 265, 265, 267, 267, 268, 268, 382, 382, 383, 383, 437, 437, 439, 439, 477, 477, 477, 477, 572, 572, 572, 572, 592, 592, 592, 592, 664, 664, 665, 665, 713, 713, 715, 715, 809, 809, 809, 809, 832, 832, 833, 833, 944, 944, 946, 946, 984, 984, 985, 985, 1021, 1021, 1021, 1021, 1046, 1046, 1047, 1047, 1079, 1079, 1079, 1079, 1138, 1138, 1139, 1139, 1218, 1218, 1218, 1218, 1230, 1230, 1230, 1230, 1302, 1302, 1302, 1302, 1358, 1358, 1358, 1358, 1440, 1440, 1440, 1440, 1501, 1501, 1501, 1501, 1595, 1595, 1595, 1595, 1626, 1626, 1626, 1626, 2291, 2291, 2291, 2291, 3173, 3173, 3173, 3173, 3192, 3192, 3192, 3192, 3194, 3194, 3195, 3195, 3218, 3218, 3218, 3218], "q = (1/2, 1/2, 1/2)": [15, 15, 15, 15, 79, 79, 79, 79, 106, 106, 106, 106, 111, 111, 111, 111, 111, 111, 111, 111, 136, 136, 136, 136, 144, 144, 144, 144, 162, 162, 162, 162, 174, 174, 174, 174, 183, 183, 183, 183, 194, 194, 194, 194, 218, 218, 218, 218, 229, 229, 229, 229, 240, 240, 240, 240, 243, 243, 243, 243, 264, 264, 264, 264, 268, 268, 268, 268, 382, 382, 382, 382, 438, 438, 438, 438, 477, 477, 477, 477, 572, 572, 572, 572, 591, 591, 591, 591, 665, 665, 665, 665, 714, 714, 714, 714, 809, 809, 809, 809, 833, 833, 833, 833, 945, 945, 945, 945, 985, 985, 985, 985, 1021, 1021, 1021, 1021, 1047, 1047, 1047, 1047, 1079, 1079, 1079, 1079, 1139, 1139, 1139, 1139, 1218, 1218, 1218, 1218, 1230, 1230, 1230, 1230, 1302, 1302, 1302, 1302, 1358, 1358, 1358, 1358, 1440, 1440, 1440, 1440, 1501, 1501, 1501, 1501, 1595, 1595, 1595, 1595, 1626, 1626, 1626, 1626, 2291, 2291, 2291, 2291, 3173, 3173, 3173, 3173, 3192, 3192, 3192, 3192, 3194, 3194, 3194, 3194, 3218, 3218, 3218, 3218], "q = (1/2, 1/2, 0)": [16, 16, 16, 16, 80, 80, 80, 80, 105, 105, 105, 105, 109, 109, 109, 109, 114, 114, 114, 114, 135, 135, 135, 135, 145, 145, 145, 145, 162, 162, 162, 162, 173, 173, 173, 173, 183, 183, 183, 183, 193, 193, 193, 193, 218, 218, 218, 218, 229, 229, 229, 229, 240, 240, 240, 240, 244, 244, 244, 244, 264, 264, 264, 264, 268, 268, 268, 268, 382, 382, 382, 382, 438, 438, 438, 438, 477, 477, 477, 477, 572, 572, 572, 572, 591, 591, 591, 591, 665, 665, 665, 665, 714, 714, 714, 714, 809, 809, 809, 809, 833, 833, 833, 833, 945, 945, 945, 945, 985, 985, 985, 985, 1021, 1021, 1021, 1021, 1047, 1047, 1047, 1047, 1079, 1079, 1079, 1079, 1139, 1139, 1139, 1139, 1218, 1218, 1218, 1218, 1230, 1230, 1230, 1230, 1302, 1302, 1302, 1302, 1358, 1358, 1358, 1358, 1440, 1440, 1440, 1440, 1501, 1501, 1501, 1501, 1595, 1595, 1595, 1595, 1626, 1626, 1626, 1626, 2291, 2291, 2291, 2291, 3173, 3173, 3173, 3173, 3192, 3192, 3192, 3192, 3194, 3194, 3194, 3194, 3218, 3218, 3218, 3218]}, "dispersion_cm-1": {"(ζ, 0, 0)": {"ζ = 0": [-20, -19, 0, 0, 0, 11, 22, 27, 30, 30, 31, 37, 46, 49, 55, 61, 62, "…", 3195, 3196, 3218, 3218, 3219, 3219], "ζ = 1/4*": [-20, -20, 2, 9, 10, 21, 23, 24, 30, 30, 31, 41, 47, 48, 54, "…", 3195, 3196, 3218, 3218, 3219, 3219], "ζ = 1/3": [-20, -19, 3, 7, 13, 22, 23, 25, 30, 30, 33, 44, 46, 48, 53, "…", 3196, 3218, 3218, 3219, 3219], "ζ = 1/2": [-20, -20, 5, 5, 18, 18, 25, 25, 31, 31, 41, 41, 51, 51, 51, 51, 61, 61, 81, 81, 86, 86, 97, 97, 109, 109, 128, 128, 135, 135, 143, 143, "…", 3193, 3193, 3195, 3195, 3195, 3195, 3218, 3218, 3219, 3219]}, "(0, ζ, 0)": {"ζ = 0": [-19, -17, 0, 0, 0, 11, 22, 27, 30, 30, 31, 37, 46, 49, 55, 61, 64, "…", 3196, 3218, 3218, 3218, 3219], "ζ = 1/4*": [-2, 12, 29, 40, 48, 48, 59, 69, 75, 76, 83, 83, 84, 86, 88, 94, "…", 3195, 3195, 3195, 3218, 3218, 3218, 3218], "ζ = 1/2": [13, 13, 18, 18, 80, 80, 80, 80, 102, 102, 104, 104, 109, 109, 110, 110, 114, 114, 115, 115, 133, 133, 136, 136, 145, 145, 146, 146, 162, 162, "…", 3192, 3192, 3192, 3192, 3194, 3194, 3195, 3195, 3218, 3218, 3218, 3218]}, "(0, 0, ζ)": {"ζ = 0": [-20, -19, 0, 0, 0, 11, 22, 27, 30, 30, 31, 37, 46, 49, 55, 61, 62, "…", 3196, 3218, 3218, 3218, 3219], "ζ = 1/4*": [-19, -18, -5, 8, 8, 17, 26, 30, 30, 33, 38, 38, 47, 52, 53, "…", 3195, 3196, 3218, 3218, 3219, 3219], "ζ = 1/2": [-17, -17, -4, -4, 12, 12, 30, 30, 38, 38, 45, 45, 50, 50, 53, 53, 62, 62, 77, 77, 81, 81, 92, 92, 115, 115, 128, 128, 137, 137, "…", 3193, 3193, 3195, 3195, 3195, 3195, 3218, 3218, 3219, 3219]}}, "density_of_states": {"bin_width_cm-1": 200, "percent_of_modes": [25, 15, 9, 4, 9, 9, 9, 7, 2, 0, 0, 2, 0, 0, 0, 7, 2], "percent_imaginary": 0.1}, "mean_frequency_cm-1": null, "zero_point_energy_meV_per_atom": null, "vibrational_entropy_J_per_K_mol_atoms": null, "isochoric_heat_capacity_J_per_K_mol_atoms": null}, "ground_state": {"method": "r²SCAN+rVV10", "program": "our DFT code", "energy_above_hull_meV_per_atom": 256, "magnetic_order": "antiferromagnetic", "kind_of_order_is_decided_in_this_method": false}, "notes_on_the_results": {"notes": ["The force constants are from frozen waves at 8 distinct wavevectors, on a superlattice that is at least 7 Å across. One more wave was calculated, where the interpolation was imaginary. One further wave was calculated apart, and the interpolation doesn't use it.", "It isn't settled whether any mode is imaginary. The lowest calculated mode is 20i cm⁻¹ at q = (1/3, 0, 0). That mode's stiffness is within the calculation's noise of zero. It has 52% of its kinetic energy on N and 30% on C, and moves the atoms mostly along b. N moves furthest.", "The optical frequencies at Γ are without the shift of the longitudinal modes, which takes none above the highest.", "The sums over the modes don't count as values, since they need every mode to be real, which is in doubt. With every imaginary mode, which is 0.1% of all, taken as a real one of the same size, the sums over the zone give a mean frequency of 905 cm⁻¹, a zero-point energy of 168.4 meV per atom, and at 298 K an entropy of 15.5 and a heat capacity of 12.3 J/(K·mol of atoms). The lowest gap in the spectrum runs from 291 to 369 cm⁻¹.", "The forces are those of its calculated antiferromagnetic order at 0 K.", "The dispersion's lines are in the reciprocal axes of the conventional cell, and run from Γ up to the wave that doubles the primitive cell. A point with * is interpolated, which is least sure for the lowest branches, and can make a real mode imaginary. At ζ = 0 the longitudinal modes have their shift for that direction. On a superlattice under 10 Å across, a low mode with * can be off by half or more, as one was in our test of HfVGe. Here the interpolation may well make the lowest modes too soft. Only the lowest and the highest modes are listed, and … stands for the rest.", "The remaining notes are on the crystal's structure and ground state.", "Another structure of this formula, in space group Amm2, lies 7 meV per atom below the crystal.", "The magnetic order is undecided, since the lowest states are too close to rank with confidence."]}, "run_times": {"this_property": ["Our DFT code, r²SCAN+rVV10 single point, 357 runs (spin-polarised): from 27 s (60 atoms, 36 k-points) to 12 min (180 atoms, 20 k-points) on 16 vCPUs, summing to 19 h.", "Our DFT code, PBEsol+U single point (60 atoms, 20 k-points, spin-polarised): 23 s on 16 vCPUs (Intel Xeon).", "Our DFT code, PBEsol+U relaxation, 2 runs (60 atoms, spin-polarised): 51 s (56 k-points, 2 steps) and 54 s (20 k-points, 12 steps) on 16 vCPUs.", "Our DFT code, PBEsol+U single point with band energies, 4 runs (60 atoms, 56 k-points, spin-polarised): from 28 s (bands at 9 k-points) to 46 s (bands at 30 k-points) on 16 vCPUs (AMD EPYC), summing to 2.3 min.", "Our DFT code, PBEsol+U DFPT permittivity and Born charges with their ground state (60 atoms, 24 k-points, further k-points of its own for the field's response, spin-polarised): 4.7 min on 16 vCPUs (Intel Xeon).", "phonopy, phonon spectrum and thermal properties from given force constants (60 atoms): 19 s on 4 vCPUs (AMD EPYC).", "phonopy, phonon density of states from given force constants (60 atoms): 5 s on 4 vCPUs (AMD EPYC).", "phonopy, phonon dispersion from given force constants (60 atoms): 3 s on 4 vCPUs (AMD EPYC).", "Together these used 299 vCPU-hours."]}}